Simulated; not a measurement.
{"material": "amorphous Y₀.₆P₀.₄O₁.₉ on GaN", "family": "amorphous insulators on GaN and silicon carbide", "design": {"channel": "GaN", "host": "Y", "guest": "P", "share": 0.4, "nitrogen": 0}, "what": "one periodic stack of amorphous Y₀.₆P₀.₄O₁.₉ and GaN(0001), with two interfaces", "formula": "Ga120Y23H18N120O81P15", "method": "Quenched from the melt with the learned potential PET-MAD, and partly relaxed in r²SCAN with the channel's inner planes held. The barriers use this stack's line-up, HSE06 edges for the channel, and dielectric-dependent PBE0 edges for the vibrating glass. The channel is two mirrored halves, whose backs are capped with hydrogen and face each other across a gap.", "check_against_measurements": {"summary": "Barriers for holes were compared with 18 photoemission values from three groups, mostly of simple oxides on GaN. A change of insulator within one group's values was 0.63 eV off, against 1.03 eV for predicting no change, but among the metal oxides alone it was hardly better than predicting no change. Barriers for electrons failed the same check (1.6 eV off, no better than no change), and oxynitrides, the interface's own dipole and the other properties are unchecked.", "properties": {"barrier for holes": {"bar": "missed, with an error in a change of 0.63 eV, where 0.5 was allowed and predicting no change gives 1.03", "least_change_taken_as_resolved": "0.65 eV"}}, "failed": {"barrier for electrons": "an error in a change of 1.63 eV, against a bar of 0.50 and 1.60 for predicting no change"}}, "known_limit": "Against 12 measured cases on GaN and SiC, ten of this method's conduction edges were within about 0.8 eV, as often high as low. MgO's was about 3 eV too low, and that of an oxide of Al and Ti 1.5 eV too high. So a change in the barrier for electrons between insulators was no better than predicting none.", "caveats": ["By our own rule, a cell is partly crystallised if its cations' strongest Bragg peak is over half a perfect crystal's. Glassy ones have 0.15 to 0.4 of it, and some lie between.", "The hybrid's gaps of these glasses can miss those of real films by about 2 eV either way. Silica's is 9.9 eV against a measured 8.9 (Afanas'ev and Stesmans, 2000), and MgO's barriers on GaN are 2.3 eV for holes and 0.1 for electrons, against a measured 1.2 and 2.8 (Supardan and colleagues, 2019)."], "quench_ps": 13.8, "partly_crystallised": false, "strongest_bragg_peak_of_the_cations": 0.19, "barriers_ev": {"electrons": 2.578, "holes": 1.727}, "r2scan_gap_at_one_k_point_ev": 2.203, "largest_force_left_ev_angstrom": 0.062, "structure_from_learned_potential": {"lattice_angstrom": [[9.567, 5.524, 0.0], [-9.567, 5.524, 0.0], [0.0, 0.0, 47.378]], "sites_fractional": [["Ga", 0.9977, 0.4958, 0.593], ["Ga", 0.1632, 0.831, 0.5889], ["Ga", 0.9975, 0.9996, 0.5945], ["Ga", 0.1655, 0.3384, 0.5924], ["Ga", 0.3378, 0.6718, 0.5971], ["Ga", 0.3291, 0.1665, 0.5897], ["Ga", 0.4953, 0.4981, 0.5914], ["Ga", 0.6677, 0.8285, 0.5934], ["Ga", 0.4938, 0.0024, 0.5883], ["Ga", 0.6678, 0.3291, 0.5896], ["Ga", 0.8344, 0.666, 0.5929], ["Ga", 0.8242, 0.1554, 0.5908], ["N", 0.1687, 0.6648, 0.58], ["N", 0.3275, 0.9997, 0.5766], ["N", 0.1627, 0.1671, 0.5791], ["N", 0.3326, 0.5061, 0.579], ["N", 0.5014, 0.8361, 0.58], ["N", 0.4977, 0.3307, 0.5784], ["N", 0.6662, 0.663, 0.5788], ["N", 0.8322, 0.9931, 0.5784], ["N", 0.6621, 0.1621, 0.5763], ["N", 0.8344, 0.5009, 0.5782], ["N", 0.9977, 0.8341, 0.5789], ["N", 0.9931, 0.3273, 0.5789], ["Ga", 0.1677, 0.6653, 0.5381], ["Ga", 0.3326, 0.0002, 0.5359], ["Ga", 0.165, 0.1664, 0.5377], ["Ga", 0.3331, 0.5015, 0.5379], ["Ga", 0.5001, 0.8323, 0.5381], ["Ga", 0.4999, 0.3335, 0.5371], ["Ga", 0.6671, 0.6665, 0.5377], ["Ga", 0.8333, 0.9985, 0.5376], ["Ga", 0.6668, 0.1663, 0.536], ["Ga", 0.8344, 0.5011, 0.5374], ["Ga", 0.9987, 0.8337, 0.5375], ["Ga", 0.9991, 0.3327, 0.5378], ["N", 0.0, 0.5, 0.5239], ["N", 0.1667, 0.8333, 0.5239], ["N", 0.0, 0.0, 0.5239], ["N", 0.1667, 0.3333, 0.5239], ["N", 0.3333, 0.6667, 0.5239], ["N", 0.3333, 0.1667, 0.5239], ["N", 0.5, 0.5, 0.5239], ["N", 0.6667, 0.8333, 0.5239], ["N", 0.5, 0.0, 0.5239], ["N", 0.6667, 0.3333, 0.5239], ["N", 0.8333, 0.6667, 0.5239], ["N", 0.8333, 0.1667, 0.5239], ["Ga", 0.0, 0.5, 0.4826], ["Ga", 0.1667, 0.8333, 0.4826], ["Ga", 0.0, 0.0, 0.4826], ["Ga", 0.1667, 0.3333, 0.4826], ["Ga", 0.3333, 0.6667, 0.4826], ["Ga", 0.3333, 0.1667, 0.4826], ["Ga", 0.5, 0.5, 0.4826], ["Ga", 0.6667, 0.8333, 0.4826], ["Ga", 0.5, 0.0, 0.4826], ["Ga", 0.6667, 0.3333, 0.4826], ["Ga", 0.8333, 0.6667, 0.4826], ["Ga", 0.8333, 0.1667, 0.4826], ["N", 0.1667, 0.6667, 0.4691], ["N", 0.3333, 1.0, 0.4691], ["N", 0.1667, 0.1667, 0.4691], ["N", 0.3333, 0.5, 0.4691], ["N", 0.5, 0.8333, 0.4691], ["N", 0.5, 0.3333, 0.4691], ["N", 0.6667, 0.6667, 0.4691], ["N", 0.8333, 1.0, 0.4691], ["N", 0.6667, 0.1667, 0.4691], ["N", 0.8333, 0.5, 0.4691], ["N", 0.0, 0.8333, 0.4691], ["N", 1.0, 0.3333, 0.4691], ["Ga", 0.1667, 0.6667, 0.4278], ["Ga", 0.3333, 1.0, 0.4278], ["Ga", 0.1667, 0.1667, 0.4278], ["Ga", 0.3333, 0.5, 0.4278], ["Ga", 0.5, 0.8333, 0.4278], ["Ga", 0.5, 0.3333, 0.4278], ["Ga", 0.6667, 0.6667, 0.4278], ["Ga", 0.8333, 1.0, 0.4278], ["Ga", 0.6667, 0.1667, 0.4278], ["Ga", 0.8333, 0.5, 0.4278], ["Ga", 0.0, 0.8333, 0.4278], ["Ga", 1.0, 0.3333, 0.4278], ["N", 0.0, 0.5, 0.4142], ["N", 0.1667, 0.8333, 0.4142], ["N", 0.0, 0.0, 0.4142], ["N", 0.1667, 0.3333, 0.4142], ["N", 0.3333, 0.6667, 0.4142], ["N", 0.3333, 0.1667, 0.4142], ["N", 0.5, 0.5, 0.4142], ["N", 0.6667, 0.8333, 0.4142], ["N", 0.5, 0.0, 0.4142], ["N", 0.6667, 0.3333, 0.4142], ["N", 0.8333, 0.6667, 0.4142], ["N", 0.8333, 0.1667, 0.4142], ["Ga", 0.0, 0.5, 0.3729], ["Ga", 0.1667, 0.8333, 0.3729], ["Ga", 0.0, 0.0, 0.3729], ["Ga", 0.1667, 0.3333, 0.3729], ["Ga", 0.3333, 0.6667, 0.3729], ["Ga", 0.3333, 0.1667, 0.3729], ["Ga", 0.5, 0.5, 0.3729], ["Ga", 0.6667, 0.8333, 0.3729], ["Ga", 0.5, 0.0, 0.3729], ["Ga", 0.6667, 0.3333, 0.3729], ["Ga", 0.8333, 0.6667, 0.3729], ["Ga", 0.8333, 0.1667, 0.3729], ["N", 0.1667, 0.6667, 0.3594], ["N", 0.3333, 1.0, 0.3594], ["N", 0.1667, 0.1667, 0.3594], ["N", 0.3333, 0.5, 0.3594], ["N", 0.5, 0.8333, 0.3594], ["N", 0.5, 0.3333, 0.3594], ["N", 0.6667, 0.6667, 0.3594], ["N", 0.8333, 1.0, 0.3594], ["N", 0.6667, 0.1667, 0.3594], ["N", 0.8333, 0.5, 0.3594], ["N", 0.0, 0.8333, 0.3594], ["N", 1.0, 0.3333, 0.3594], ["H", 0.3333, 1.0, 0.3379], ["H", 0.1667, 0.1667, 0.3379], ["H", 0.3333, 0.5, 0.3379], ["H", 0.5, 0.8333, 0.3379], ["H", 0.6667, 0.6667, 0.3379], ["H", 0.6667, 0.1667, 0.3379], ["H", 0.8333, 0.5, 0.3379], ["H", 0.0, 0.8333, 0.3379], ["H", 1.0, 0.3333, 0.3379], ["Ga", 0.0011, 0.4972, 0.9988], ["Ga", 0.1622, 0.8301, 0.998], ["Ga", 0.9988, 0.9976, 0.9992], ["Ga", 0.1672, 0.3292, 0.0005], ["Ga", 0.3317, 0.6702, 0.0065], ["Ga", 0.3443, 0.1574, 0.9994], ["Ga", 0.4994, 0.504, 0.0003], ["Ga", 0.6684, 0.8415, 0.9966], ["Ga", 0.4914, 0.014, 0.9994], ["Ga", 0.6668, 0.331, 0.0053], ["Ga", 0.8278, 0.6595, 0.9994], ["Ga", 0.8289, 0.1658, 0.9992], ["N", 0.1647, 0.667, 0.0143], ["N", 0.3201, 0.9879, 0.0164], ["N", 0.174, 0.1639, 0.012], ["N", 0.3325, 0.5017, 0.014], ["N", 0.4998, 0.8425, 0.0109], ["N", 0.4998, 0.3367, 0.0126], ["N", 0.6634, 0.6706, 0.0125], ["N", 0.8333, 0.0012, 0.0131], ["N", 0.6618, 0.1647, 0.0156], ["N", 0.8339, 0.4965, 0.0143], ["N", 0.9941, 0.8279, 0.0124], ["N", 0.0009, 0.33, 0.0127], ["Ga", 0.165, 0.6676, 0.0554], ["Ga", 0.3314, 0.9979, 0.0558], ["Ga", 0.1675, 0.1651, 0.054], ["Ga", 0.333, 0.499, 0.0557], ["Ga", 0.5025, 0.8369, 0.0544], ["Ga", 0.4989, 0.3333, 0.0551], ["Ga", 0.6671, 0.6682, 0.054], ["Ga", 0.8336, 0.0002, 0.0541], ["Ga", 0.6664, 0.1655, 0.0559], ["Ga", 0.8346, 0.5007, 0.0553], ["Ga", 0.0, 0.8331, 0.0539], ["Ga", 0.9996, 0.3329, 0.0542], ["N", 0.0, 0.5, 0.0683], ["N", 0.1667, 0.8333, 0.0683], ["N", 0.0, 0.0, 0.0683], ["N", 0.1667, 0.3333, 0.0683], ["N", 0.3333, 0.6667, 0.0683], ["N", 0.3333, 0.1667, 0.0683], ["N", 0.5, 0.5, 0.0683], ["N", 0.6667, 0.8333, 0.0683], ["N", 0.5, 0.0, 0.0683], ["N", 0.6667, 0.3333, 0.0683], ["N", 0.8333, 0.6667, 0.0683], ["N", 0.8333, 0.1667, 0.0683], ["Ga", 0.0, 0.5, 0.1096], ["Ga", 0.1667, 0.8333, 0.1096], ["Ga", 0.0, 0.0, 0.1096], ["Ga", 0.1667, 0.3333, 0.1096], ["Ga", 0.3333, 0.6667, 0.1096], ["Ga", 0.3333, 0.1667, 0.1096], ["Ga", 0.5, 0.5, 0.1096], ["Ga", 0.6667, 0.8333, 0.1096], ["Ga", 0.5, 0.0, 0.1096], ["Ga", 0.6667, 0.3333, 0.1096], ["Ga", 0.8333, 0.6667, 0.1096], ["Ga", 0.8333, 0.1667, 0.1096], ["N", 0.1667, 0.6667, 0.1231], ["N", 0.3333, 1.0, 0.1231], ["N", 0.1667, 0.1667, 0.1231], ["N", 0.3333, 0.5, 0.1231], ["N", 0.5, 0.8333, 0.1231], ["N", 0.5, 0.3333, 0.1231], ["N", 0.6667, 0.6667, 0.1231], ["N", 0.8333, 1.0, 0.1231], ["N", 0.6667, 0.1667, 0.1231], ["N", 0.8333, 0.5, 0.1231], ["N", 0.0, 0.8333, 0.1231], ["N", 1.0, 0.3333, 0.1231], ["Ga", 0.1667, 0.6667, 0.1645], ["Ga", 0.3333, 1.0, 0.1645], ["Ga", 0.1667, 0.1667, 0.1645], ["Ga", 0.3333, 0.5, 0.1645], ["Ga", 0.5, 0.8333, 0.1645], ["Ga", 0.5, 0.3333, 0.1645], ["Ga", 0.6667, 0.6667, 0.1645], ["Ga", 0.8333, 1.0, 0.1645], ["Ga", 0.6667, 0.1667, 0.1645], ["Ga", 0.8333, 0.5, 0.1645], ["Ga", 0.0, 0.8333, 0.1645], ["Ga", 1.0, 0.3333, 0.1645], ["N", 0.0, 0.5, 0.178], ["N", 0.1667, 0.8333, 0.178], ["N", 0.0, 0.0, 0.178], ["N", 0.1667, 0.3333, 0.178], ["N", 0.3333, 0.6667, 0.178], ["N", 0.3333, 0.1667, 0.178], ["N", 0.5, 0.5, 0.178], ["N", 0.6667, 0.8333, 0.178], ["N", 0.5, 0.0, 0.178], ["N", 0.6667, 0.3333, 0.178], ["N", 0.8333, 0.6667, 0.178], ["N", 0.8333, 0.1667, 0.178], ["Ga", 0.0, 0.5, 0.2193], ["Ga", 0.1667, 0.8333, 0.2193], ["Ga", 0.0, 0.0, 0.2193], ["Ga", 0.1667, 0.3333, 0.2193], ["Ga", 0.3333, 0.6667, 0.2193], ["Ga", 0.3333, 0.1667, 0.2193], ["Ga", 0.5, 0.5, 0.2193], ["Ga", 0.6667, 0.8333, 0.2193], ["Ga", 0.5, 0.0, 0.2193], ["Ga", 0.6667, 0.3333, 0.2193], ["Ga", 0.8333, 0.6667, 0.2193], ["Ga", 0.8333, 0.1667, 0.2193], ["N", 0.1667, 0.6667, 0.2328], ["N", 0.3333, 1.0, 0.2328], ["N", 0.1667, 0.1667, 0.2328], ["N", 0.3333, 0.5, 0.2328], ["N", 0.5, 0.8333, 0.2328], ["N", 0.5, 0.3333, 0.2328], ["N", 0.6667, 0.6667, 0.2328], ["N", 0.8333, 1.0, 0.2328], ["N", 0.6667, 0.1667, 0.2328], ["N", 0.8333, 0.5, 0.2328], ["N", 0.0, 0.8333, 0.2328], ["N", 1.0, 0.3333, 0.2328], ["H", 0.3333, 1.0, 0.2543], ["H", 0.1667, 0.1667, 0.2543], ["H", 0.3333, 0.5, 0.2543], ["H", 0.5, 0.8333, 0.2543], ["H", 0.6667, 0.6667, 0.2543], ["H", 0.6667, 0.1667, 0.2543], ["H", 0.8333, 0.5, 0.2543], ["H", 0.0, 0.8333, 0.2543], ["H", 1.0, 0.3333, 0.2543], ["O", 0.6647, 0.8086, 0.6323], ["O", 0.4586, 0.6573, 0.7112], ["O", 0.0753, 0.0122, 0.7536], ["Y", 0.0297, 0.6597, 0.6602], ["O", 0.1779, 0.8144, 0.8987], ["O", 0.9962, 0.0206, 0.9612], ["Y", 0.8328, 0.8252, 0.6626], ["Y", 0.9885, 0.6564, 0.9347], ["O", 0.035, 0.0792, 0.7], ["Y", 0.5921, 0.9516, 0.6505], ["O", 0.5495, 0.3292, 0.6891], ["O", 0.4716, 0.5051, 0.9598], ["P", 0.0987, 0.7847, 0.8691], ["P", 0.0561, 0.9713, 0.7849], ["O", 0.7943, 0.6133, 0.9625], ["O", 0.5695, 0.8438, 0.7947], ["O", 0.1887, 0.8016, 0.7387], ["P", 0.9841, 0.9815, 0.9292], ["Y", 0.312, 0.4742, 0.7393], ["Y", 0.7922, 0.3012, 0.8204], ["O", 0.77, 0.1098, 0.6276], ["O", 0.4891, 0.6167, 0.8232], ["O", 0.6495, 0.8518, 0.6865], ["P", 0.8881, 0.3647, 0.8857], ["O", 0.5101, 0.6803, 0.9026], ["Y", 0.5121, 0.4226, 0.8334], ["O", 0.9101, 0.8194, 0.9265], ["O", 0.8864, 0.0244, 0.9154], ["O", 0.3012, 0.1246, 0.6307], ["O", 0.4455, 0.4534, 0.8755], ["O", 0.7083, 0.3292, 0.7407], ["Y", 0.1543, 0.512, 0.8341], ["O", 0.5793, 0.8969, 0.7346], ["P", 0.2181, 0.2775, 0.7988], ["O", 0.8489, 0.1188, 0.7252], ["O", 0.7235, 0.5448, 0.9048], ["O", 0.1625, 0.324, 0.7741], ["O", 0.4406, 0.0043, 0.6295], ["O", 0.9023, 0.9057, 0.7921], ["O", 0.9705, 0.2295, 0.6773], ["O", 0.981, 0.7932, 0.6887], ["O", 0.1458, 0.6915, 0.8539], ["O", 0.9413, 0.677, 0.8805], ["O", 0.7735, 0.1673, 0.9641], ["Y", 0.7064, 0.0452, 0.9291], ["Y", 0.312, 0.0236, 0.932], ["P", 0.9836, 0.1833, 0.7074], ["O", 0.3899, 0.9495, 0.8537], ["O", 0.3453, 0.3789, 0.6884], ["O", 0.1276, 0.115, 0.8031], ["Y", 0.3234, 0.8849, 0.7817], ["O", 0.7877, 0.2268, 0.8985], ["P", 0.4781, 0.0923, 0.8397], ["O", 0.1321, 0.8934, 0.7919], ["O", 0.4472, 0.1129, 0.9714], ["O", 0.208, 0.3445, 0.9623], ["O", 0.4719, 0.9586, 0.9175], ["O", 0.6648, 0.6169, 0.6804], ["O", 0.13, 0.0437, 0.9172], ["O", 0.1794, 0.856, 0.6292], ["P", 0.1213, 0.6488, 0.7282], ["Y", 0.6598, 0.4662, 0.6499], ["O", 0.7961, 0.1711, 0.7804], ["O", 0.9951, 0.4914, 0.6314], ["Y", 0.3723, 0.8062, 0.8858], ["O", 0.4935, 0.4848, 0.6299], ["O", 0.2937, 0.5685, 0.8753], ["O", 0.6549, 0.123, 0.6793], ["O", 0.8481, 0.668, 0.6324], ["P", 0.6011, 0.7908, 0.7172], ["O", 0.4422, 0.6087, 0.7716], ["Y", 0.8333, 0.295, 0.6548], ["O", 0.0278, 0.5385, 0.9628], ["Y", 0.9549, 0.3647, 0.7593], ["O", 0.9964, 0.0032, 0.6338], ["O", 0.4471, 0.0516, 0.7516], ["O", 0.652, 0.3717, 0.8053], ["O", 0.7898, 0.4198, 0.8685], ["O", 0.1811, 0.5737, 0.7459], ["O", 0.3692, 0.3117, 0.7923], ["P", 0.3966, 0.5377, 0.8911], ["O", 0.3201, 0.6915, 0.8049], ["O", 0.4876, 0.4088, 0.7329], ["O", 0.9589, 0.3516, 0.8585], ["O", 0.8348, 0.478, 0.6786], ["O", 0.9962, 0.4454, 0.8009], ["Y", 0.6279, 0.1171, 0.7233], ["O", 0.3652, 0.2624, 0.94], ["Y", 0.1457, 0.9555, 0.7148], ["Y", 0.1492, 0.1921, 0.6562], ["O", 0.4574, 0.2098, 0.851], ["O", 0.9811, 0.4826, 0.9047], ["O", 0.6296, 0.124, 0.8417], ["O", 0.0997, 0.9006, 0.8542], ["O", 0.9628, 0.5681, 0.7353], ["Y", 0.7528, 0.5241, 0.7156], ["O", 0.2898, 0.9821, 0.6734], ["O", 0.379, 0.7089, 0.6353], ["O", 0.7118, 0.7741, 0.7331], ["O", 0.0879, 0.3162, 0.7231], ["O", 0.3116, 0.4456, 0.9179], ["Y", 0.4626, 0.6053, 0.6617], ["O", 0.6626, 0.843, 0.9581], ["O", 0.3214, 0.1721, 0.7144], ["O", 0.437, 0.0743, 0.8073], ["O", 0.1791, 0.3488, 0.6303], ["O", 0.2195, 0.3478, 0.8262], ["O", 0.6798, 0.3114, 0.6273], ["P", 0.3379, 0.3795, 0.9452], ["Y", 0.6826, 0.683, 0.9349], ["P", 0.3043, 0.9925, 0.6419], ["O", 0.1494, 0.6457, 0.6968], ["P", 0.7856, 0.5586, 0.8759], ["O", 0.1699, 0.8489, 0.9595], ["Y", 0.5189, 0.2554, 0.7715], ["P", 0.4259, 0.319, 0.7054], ["O", 0.7193, 0.5842, 0.851], ["Y", 0.7598, 0.9604, 0.77], ["P", 0.4592, 0.6883, 0.7992]]}, "structure_after_r2scan": {"lattice_angstrom": [[9.567, 5.524, 0.0], [-9.567, 5.524, 0.0], [0.0, 0.0, 47.378]], "sites_fractional": [["Ga", 0.0011, 0.4964, 0.5926], ["Ga", 0.1661, 0.8307, 0.5885], ["Ga", 0.0003, 0.9993, 0.5949], ["Ga", 0.1681, 0.3368, 0.5929], ["Ga", 0.3407, 0.6712, 0.5969], ["Ga", 0.3315, 0.1643, 0.5907], ["Ga", 0.498, 0.4977, 0.5922], ["Ga", 0.6717, 0.8279, 0.5942], ["Ga", 0.4971, 0.0009, 0.5876], ["Ga", 0.6711, 0.3288, 0.5903], ["Ga", 0.8387, 0.6671, 0.5934], ["Ga", 0.8286, 0.1563, 0.5907], ["N", 0.1719, 0.6651, 0.5796], ["N", 0.3304, 0.9996, 0.5765], ["N", 0.1662, 0.1658, 0.5794], ["N", 0.3352, 0.5049, 0.5793], ["N", 0.5055, 0.8351, 0.5799], ["N", 0.4998, 0.3297, 0.5791], ["N", 0.6692, 0.6627, 0.5792], ["N", 0.835, 0.9927, 0.5786], ["N", 0.6656, 0.1624, 0.5765], ["N", 0.8368, 0.5013, 0.5783], ["N", 0.0008, 0.8344, 0.5789], ["N", 0.9969, 0.3277, 0.5788], ["Ga", 0.1681, 0.6653, 0.538], ["Ga", 0.3328, 0.0005, 0.5358], ["Ga", 0.1655, 0.1663, 0.538], ["Ga", 0.3335, 0.5013, 0.5382], ["Ga", 0.5008, 0.8319, 0.5381], ["Ga", 0.5, 0.3333, 0.5375], ["Ga", 0.6675, 0.6665, 0.538], ["Ga", 0.8335, 0.9983, 0.5378], ["Ga", 0.6673, 0.1667, 0.5361], ["Ga", 0.8345, 0.5013, 0.5375], ["Ga", 0.9988, 0.8338, 0.5376], ["Ga", 0.9998, 0.3327, 0.5378], ["N", 0.0, 0.5, 0.5239], ["N", 0.1667, 0.8333, 0.5239], ["N", 0.0, 0.0, 0.5239], ["N", 0.1667, 0.3333, 0.5239], ["N", 0.3333, 0.6667, 0.5239], ["N", 0.3333, 0.1667, 0.5239], ["N", 0.5, 0.5, 0.5239], ["N", 0.6667, 0.8333, 0.5239], ["N", 0.5, 0.0, 0.5239], ["N", 0.6667, 0.3333, 0.5239], ["N", 0.8333, 0.6667, 0.5239], ["N", 0.8333, 0.1667, 0.5239], ["Ga", 0.0, 0.5, 0.4826], ["Ga", 0.1667, 0.8333, 0.4826], ["Ga", 0.0, 0.0, 0.4826], ["Ga", 0.1667, 0.3333, 0.4826], ["Ga", 0.3333, 0.6667, 0.4826], ["Ga", 0.3333, 0.1667, 0.4826], ["Ga", 0.5, 0.5, 0.4826], ["Ga", 0.6667, 0.8333, 0.4826], ["Ga", 0.5, 0.0, 0.4826], ["Ga", 0.6667, 0.3333, 0.4826], ["Ga", 0.8333, 0.6667, 0.4826], ["Ga", 0.8333, 0.1667, 0.4826], ["N", 0.1667, 0.6667, 0.4691], ["N", 0.3333, 1.0, 0.4691], ["N", 0.1667, 0.1667, 0.4691], ["N", 0.3333, 0.5, 0.4691], ["N", 0.5, 0.8333, 0.4691], ["N", 0.5, 0.3333, 0.4691], ["N", 0.6667, 0.6667, 0.4691], ["N", 0.8333, 1.0, 0.4691], ["N", 0.6667, 0.1667, 0.4691], ["N", 0.8333, 0.5, 0.4691], ["N", 0.0, 0.8333, 0.4691], ["N", 1.0, 0.3333, 0.4691], ["Ga", 0.1667, 0.6667, 0.4278], ["Ga", 0.3333, 1.0, 0.4278], ["Ga", 0.1667, 0.1667, 0.4278], ["Ga", 0.3333, 0.5, 0.4278], ["Ga", 0.5, 0.8333, 0.4278], ["Ga", 0.5, 0.3333, 0.4278], ["Ga", 0.6667, 0.6667, 0.4278], ["Ga", 0.8333, 1.0, 0.4278], ["Ga", 0.6667, 0.1667, 0.4278], ["Ga", 0.8333, 0.5, 0.4278], ["Ga", 0.0, 0.8333, 0.4278], ["Ga", 1.0, 0.3333, 0.4278], ["N", 0.0, 0.5, 0.4142], ["N", 0.1667, 0.8333, 0.4142], ["N", 0.0, 0.0, 0.4142], ["N", 0.1667, 0.3333, 0.4142], ["N", 0.3333, 0.6667, 0.4142], ["N", 0.3333, 0.1667, 0.4142], ["N", 0.5, 0.5, 0.4142], ["N", 0.6667, 0.8333, 0.4142], ["N", 0.5, 0.0, 0.4142], ["N", 0.6667, 0.3333, 0.4142], ["N", 0.8333, 0.6667, 0.4142], ["N", 0.8333, 0.1667, 0.4142], ["Ga", 0.0, 0.5, 0.3729], ["Ga", 0.1667, 0.8333, 0.3729], ["Ga", 0.0, 0.0, 0.3729], ["Ga", 0.1667, 0.3333, 0.3729], ["Ga", 0.3333, 0.6667, 0.3729], ["Ga", 0.3333, 0.1667, 0.3729], ["Ga", 0.5, 0.5, 0.3729], ["Ga", 0.6667, 0.8333, 0.3729], ["Ga", 0.5, 0.0, 0.3729], ["Ga", 0.6667, 0.3333, 0.3729], ["Ga", 0.8333, 0.6667, 0.3729], ["Ga", 0.8333, 0.1667, 0.3729], ["N", 0.1667, 0.6667, 0.3594], ["N", 0.3333, 1.0, 0.3594], ["N", 0.1667, 0.1667, 0.3594], ["N", 0.3333, 0.5, 0.3594], ["N", 0.5, 0.8333, 0.3594], ["N", 0.5, 0.3333, 0.3594], ["N", 0.6667, 0.6667, 0.3594], ["N", 0.8333, 1.0, 0.3594], ["N", 0.6667, 0.1667, 0.3594], ["N", 0.8333, 0.5, 0.3594], ["N", 0.0, 0.8333, 0.3594], ["N", 1.0, 0.3333, 0.3594], ["H", 0.3333, 1.0, 0.3379], ["H", 0.1667, 0.1667, 0.3379], ["H", 0.3333, 0.5, 0.3379], ["H", 0.5, 0.8333, 0.3379], ["H", 0.6667, 0.6667, 0.3379], ["H", 0.6667, 0.1667, 0.3379], ["H", 0.8333, 0.5, 0.3379], ["H", 0.0, 0.8333, 0.3379], ["H", 1.0, 0.3333, 0.3379], ["Ga", 0.0006, 0.4997, 0.9992], ["Ga", 0.164, 0.8331, 0.9981], ["Ga", 0.0006, 0.0013, 0.9994], ["Ga", 0.1644, 0.332, 0.0018], ["Ga", 0.3323, 0.6708, 0.0065], ["Ga", 0.3453, 0.1654, 0.9954], ["Ga", 0.5006, 0.5055, 0.0012], ["Ga", 0.6692, 0.8433, 0.9968], ["Ga", 0.4922, 0.0156, 0.9992], ["Ga", 0.6685, 0.3332, 0.0045], ["Ga", 0.8285, 0.6612, 0.9996], ["Ga", 0.8287, 0.1674, 0.9993], ["N", 0.166, 0.6692, 0.0143], ["N", 0.3213, 0.9959, 0.0152], ["N", 0.1736, 0.1677, 0.012], ["N", 0.3338, 0.5034, 0.0147], ["N", 0.5001, 0.8438, 0.011], ["N", 0.5009, 0.3372, 0.0122], ["N", 0.6643, 0.6726, 0.0127], ["N", 0.8341, 0.0028, 0.0131], ["N", 0.6624, 0.1667, 0.0155], ["N", 0.8336, 0.4986, 0.0146], ["N", 0.9952, 0.8305, 0.0123], ["N", 0.9988, 0.3323, 0.0134], ["Ga", 0.1651, 0.6678, 0.0553], ["Ga", 0.3311, 0.9992, 0.0549], ["Ga", 0.1682, 0.1655, 0.0536], ["Ga", 0.3332, 0.4994, 0.0559], ["Ga", 0.5025, 0.8373, 0.0543], ["Ga", 0.4984, 0.3323, 0.0546], ["Ga", 0.6672, 0.6685, 0.0541], ["Ga", 0.8338, 0.0005, 0.054], ["Ga", 0.6663, 0.1659, 0.0557], ["Ga", 0.8341, 0.5005, 0.0553], ["Ga", 0.0, 0.8334, 0.0538], ["Ga", 0.9991, 0.3329, 0.0544], ["N", 0.0, 0.5, 0.0683], ["N", 0.1667, 0.8333, 0.0683], ["N", 0.0, 0.0, 0.0683], ["N", 0.1667, 0.3333, 0.0683], ["N", 0.3333, 0.6667, 0.0683], ["N", 0.3333, 0.1667, 0.0683], ["N", 0.5, 0.5, 0.0683], ["N", 0.6667, 0.8333, 0.0683], ["N", 0.5, 0.0, 0.0683], ["N", 0.6667, 0.3333, 0.0683], ["N", 0.8333, 0.6667, 0.0683], ["N", 0.8333, 0.1667, 0.0683], ["Ga", 0.0, 0.5, 0.1096], ["Ga", 0.1667, 0.8333, 0.1096], ["Ga", 0.0, 0.0, 0.1096], ["Ga", 0.1667, 0.3333, 0.1096], ["Ga", 0.3333, 0.6667, 0.1096], ["Ga", 0.3333, 0.1667, 0.1096], ["Ga", 0.5, 0.5, 0.1096], ["Ga", 0.6667, 0.8333, 0.1096], ["Ga", 0.5, 0.0, 0.1096], ["Ga", 0.6667, 0.3333, 0.1096], ["Ga", 0.8333, 0.6667, 0.1096], ["Ga", 0.8333, 0.1667, 0.1096], ["N", 0.1667, 0.6667, 0.1231], ["N", 0.3333, 1.0, 0.1231], ["N", 0.1667, 0.1667, 0.1231], ["N", 0.3333, 0.5, 0.1231], ["N", 0.5, 0.8333, 0.1231], ["N", 0.5, 0.3333, 0.1231], ["N", 0.6667, 0.6667, 0.1231], ["N", 0.8333, 1.0, 0.1231], ["N", 0.6667, 0.1667, 0.1231], ["N", 0.8333, 0.5, 0.1231], ["N", 0.0, 0.8333, 0.1231], ["N", 1.0, 0.3333, 0.1231], ["Ga", 0.1667, 0.6667, 0.1645], ["Ga", 0.3333, 1.0, 0.1645], ["Ga", 0.1667, 0.1667, 0.1645], ["Ga", 0.3333, 0.5, 0.1645], ["Ga", 0.5, 0.8333, 0.1645], ["Ga", 0.5, 0.3333, 0.1645], ["Ga", 0.6667, 0.6667, 0.1645], ["Ga", 0.8333, 1.0, 0.1645], ["Ga", 0.6667, 0.1667, 0.1645], ["Ga", 0.8333, 0.5, 0.1645], ["Ga", 0.0, 0.8333, 0.1645], ["Ga", 1.0, 0.3333, 0.1645], ["N", 0.0, 0.5, 0.178], ["N", 0.1667, 0.8333, 0.178], ["N", 0.0, 0.0, 0.178], ["N", 0.1667, 0.3333, 0.178], ["N", 0.3333, 0.6667, 0.178], ["N", 0.3333, 0.1667, 0.178], ["N", 0.5, 0.5, 0.178], ["N", 0.6667, 0.8333, 0.178], ["N", 0.5, 0.0, 0.178], ["N", 0.6667, 0.3333, 0.178], ["N", 0.8333, 0.6667, 0.178], ["N", 0.8333, 0.1667, 0.178], ["Ga", 0.0, 0.5, 0.2193], ["Ga", 0.1667, 0.8333, 0.2193], ["Ga", 0.0, 0.0, 0.2193], ["Ga", 0.1667, 0.3333, 0.2193], ["Ga", 0.3333, 0.6667, 0.2193], ["Ga", 0.3333, 0.1667, 0.2193], ["Ga", 0.5, 0.5, 0.2193], ["Ga", 0.6667, 0.8333, 0.2193], ["Ga", 0.5, 0.0, 0.2193], ["Ga", 0.6667, 0.3333, 0.2193], ["Ga", 0.8333, 0.6667, 0.2193], ["Ga", 0.8333, 0.1667, 0.2193], ["N", 0.1667, 0.6667, 0.2328], ["N", 0.3333, 1.0, 0.2328], ["N", 0.1667, 0.1667, 0.2328], ["N", 0.3333, 0.5, 0.2328], ["N", 0.5, 0.8333, 0.2328], ["N", 0.5, 0.3333, 0.2328], ["N", 0.6667, 0.6667, 0.2328], ["N", 0.8333, 1.0, 0.2328], ["N", 0.6667, 0.1667, 0.2328], ["N", 0.8333, 0.5, 0.2328], ["N", 0.0, 0.8333, 0.2328], ["N", 1.0, 0.3333, 0.2328], ["H", 0.3333, 1.0, 0.2543], ["H", 0.1667, 0.1667, 0.2543], ["H", 0.3333, 0.5, 0.2543], ["H", 0.5, 0.8333, 0.2543], ["H", 0.6667, 0.6667, 0.2543], ["H", 0.6667, 0.1667, 0.2543], ["H", 0.8333, 0.5, 0.2543], ["H", 0.0, 0.8333, 0.2543], ["H", 1.0, 0.3333, 0.2543], ["O", 0.6745, 0.8129, 0.6335], ["O", 0.4643, 0.6616, 0.7128], ["O", 0.1414, 0.0448, 0.7525], ["Y", 0.0431, 0.6627, 0.6595], ["O", 0.1836, 0.8107, 0.8984], ["O", 0.0034, 0.0253, 0.9614], ["Y", 0.8467, 0.8321, 0.6652], ["Y", 0.9849, 0.6528, 0.9344], ["O", 0.003, 0.0464, 0.6998], ["Y", 0.6053, 0.9606, 0.6504], ["O", 0.5527, 0.3387, 0.6892], ["O", 0.4694, 0.5056, 0.9606], ["P", 0.1078, 0.783, 0.8684], ["P", 0.0793, 0.9812, 0.7812], ["O", 0.7915, 0.6116, 0.9629], ["O", 0.5787, 0.8314, 0.7966], ["O", 0.1842, 0.7837, 0.7378], ["P", 0.991, 0.9842, 0.9295], ["Y", 0.3202, 0.4687, 0.7388], ["Y", 0.7967, 0.3071, 0.8195], ["O", 0.7843, 0.1163, 0.6279], ["O", 0.4675, 0.6004, 0.8246], ["O", 0.6494, 0.8558, 0.6875], ["P", 0.8918, 0.3672, 0.8853], ["O", 0.5025, 0.6593, 0.9053], ["Y", 0.5128, 0.4127, 0.8337], ["O", 0.9137, 0.8218, 0.9273], ["O", 0.8953, 0.0292, 0.9155], ["O", 0.3076, 0.1164, 0.6324], ["O", 0.448, 0.4428, 0.8757], ["O", 0.6903, 0.3253, 0.7401], ["Y", 0.1636, 0.5079, 0.8338], ["O", 0.5753, 0.9025, 0.7355], ["P", 0.2197, 0.2735, 0.8006], ["O", 0.8508, 0.1289, 0.7265], ["O", 0.7359, 0.5511, 0.9052], ["O", 0.1672, 0.3283, 0.7767], ["O", 0.4523, 0.0032, 0.6278], ["O", 0.9217, 0.9148, 0.7815], ["O", 0.9804, 0.2333, 0.6792], ["O", 0.0015, 0.7961, 0.6889], ["O", 0.1544, 0.6869, 0.8542], ["O", 0.9472, 0.6806, 0.8787], ["O", 0.7744, 0.1656, 0.964], ["Y", 0.712, 0.0482, 0.9285], ["Y", 0.3139, 0.0097, 0.9317], ["P", 0.9822, 0.1706, 0.7082], ["O", 0.4026, 0.9388, 0.8519], ["O", 0.3629, 0.4108, 0.6886], ["O", 0.1289, 0.1099, 0.8031], ["Y", 0.3218, 0.8775, 0.7789], ["O", 0.7911, 0.2302, 0.8984], ["P", 0.4855, 0.0828, 0.8378], ["O", 0.137, 0.8898, 0.791], ["O", 0.4537, 0.1057, 0.9694], ["O", 0.2023, 0.3747, 0.9636], ["O", 0.4739, 0.9472, 0.9166], ["O", 0.683, 0.6246, 0.6821], ["O", 0.1373, 0.0429, 0.9177], ["O", 0.1885, 0.8524, 0.6286], ["P", 0.1218, 0.6314, 0.7274], ["Y", 0.6722, 0.4741, 0.6501], ["O", 0.8, 0.1726, 0.7817], ["O", 0.0048, 0.4941, 0.6309], ["Y", 0.3755, 0.7957, 0.8851], ["O", 0.5041, 0.492, 0.6308], ["O", 0.2877, 0.5494, 0.8779], ["O", 0.6664, 0.1318, 0.6788], ["O", 0.8587, 0.673, 0.6328], ["P", 0.6023, 0.7983, 0.7183], ["O", 0.4527, 0.6, 0.772], ["Y", 0.8485, 0.3012, 0.6547], ["O", 0.0186, 0.5352, 0.963], ["Y", 0.9748, 0.3522, 0.7609], ["O", 0.0017, 0.0009, 0.6341], ["O", 0.425, 0.0481, 0.7463], ["O", 0.6488, 0.3683, 0.8051], ["O", 0.7921, 0.4218, 0.8684], ["O", 0.1867, 0.5618, 0.7452], ["O", 0.3704, 0.3086, 0.794], ["P", 0.3932, 0.5186, 0.8924], ["O", 0.3216, 0.6881, 0.8018], ["O", 0.4327, 0.3428, 0.7333], ["O", 0.963, 0.3545, 0.8583], ["O", 0.845, 0.4795, 0.6783], ["O", 0.0053, 0.4435, 0.8014], ["Y", 0.6254, 0.1215, 0.7218], ["O", 0.3344, 0.2463, 0.9545], ["Y", 0.1738, 0.9561, 0.7133], ["Y", 0.1504, 0.1853, 0.6573], ["O", 0.4542, 0.194, 0.8488], ["O", 0.9839, 0.4848, 0.9044], ["O", 0.6393, 0.125, 0.8407], ["O", 0.1162, 0.9016, 0.8534], ["O", 0.9647, 0.5447, 0.7351], ["Y", 0.765, 0.5212, 0.7153], ["O", 0.3125, 0.9575, 0.6727], ["O", 0.3828, 0.7076, 0.635], ["O", 0.7156, 0.7881, 0.7343], ["O", 0.1022, 0.2876, 0.7249], ["O", 0.3137, 0.4102, 0.9181], ["Y", 0.4774, 0.6187, 0.662], ["O", 0.6664, 0.8444, 0.9582], ["O", 0.2939, 0.168, 0.6942], ["O", 0.4487, 0.0631, 0.8049], ["O", 0.1815, 0.3399, 0.6306], ["O", 0.2157, 0.3338, 0.8288], ["O", 0.6897, 0.3169, 0.6279], ["P", 0.3279, 0.3788, 0.9496], ["Y", 0.6845, 0.6841, 0.9354], ["P", 0.3161, 0.9849, 0.6416], ["O", 0.1499, 0.6281, 0.6962], ["P", 0.7909, 0.5622, 0.8756], ["O", 0.1706, 0.8435, 0.9594], ["Y", 0.5114, 0.2475, 0.771], ["P", 0.4143, 0.3143, 0.701], ["O", 0.7183, 0.5848, 0.8516], ["Y", 0.7571, 0.9609, 0.7705], ["P", 0.4591, 0.679, 0.7991]]}, "definitions": "The barrier for holes is the channel's valence edge less the insulator's, and that for electrons is the insulator's conduction edge less the channel's. By our own rule, the glass's valence edge passes over one filled level for every 20 anions, which in oxides usually puts it 0.2 to 0.7 eV under the highest, and with nitrogen can put it further. Its conduction edge passes over up to as many empty levels that are spread over fewer than ten atoms.", "run_times": ["r²SCAN and HSE06 on the channel's crystal (4 atoms): 11 s on 16 vCPUs (Intel Xeon).", "melt, quench and vibrations of the glass with PET-MAD, 6 runs (104 atoms): 1,890 to 2,633 s each on 4 vCPUs (AMD EPYC).", "r²SCAN relaxation of the glass in the DFT code, 6 runs (104 atoms): 141 to 347 s each on 16 vCPUs (AMD EPYC, Intel Xeon).", "levels of the glass in the DFT code, once with HSE06 and twice with dielectric-dependent PBE0, 6 runs (104 atoms): 183 to 404 s each on 16 vCPUs (AMD EPYC, Intel Xeon).", "melt and quench of the insulator on the channel with PET-MAD, 10 runs (287 atoms): 1,027 to 2,068 s each on 16 vCPUs (AMD EPYC).", "r²SCAN relaxation of the stack in the DFT code, 10 runs (377 atoms): 398 to 692 s each on 16 vCPUs (AMD EPYC, Intel Xeon)."]}